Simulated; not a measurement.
{"formula": "ZnTeI", "space_group": "C2/m", "property": "band gap", "method": {"name": "HSE06, without phonons or spin–orbit coupling, but for the values that name the coupling", "program": "dft", "known_error": "In our tests on 150 semiconductors to which it gave 1 to 4 eV, HSE06 missed the measured gap by 0.3 eV on average, and was up to about 1 eV too narrow in ionic ones."}, "notes": ["HSE06's band edges were sought on its k-mesh, at points where the ground state's bands lie at or near their edges, and where its own levels pointed to a narrower gap. So a place that symmetry doesn't fix is usually taken from those bands, and is only rough.", "The change that spin–orbit coupling makes to the gap is from HSE06 made self-consistent with it.", "In our tests on 16 gaps under 4 eV, HSE06 with the coupling was 0.2 eV narrower than measured on average, and it can be 1 eV narrower in an ionic crystal.", "Coordinates of k are in the reciprocal axes of the conventional cell."], "values": {"band_gap_eV": 1.9, "gap_type": "indirect", "valence_top_at": "zone-boundary point k = (1, 0, −0.5)", "conduction_bottom_at": "near k = (0.51, 0.01, 0.16)", "least_direct_gap_eV": 2.04, "least_direct_gap_at": "zone-boundary point k = (1, 0, −0.5)", "band_gap_with_spin_orbit_eV": 1.83, "least_direct_gap_with_spin_orbit_eV": 1.95}, "structure": {"cell": {"a": 12.722, "b": 4.239, "c": 7.41, "beta": 95.77}, "sites": [["Zn", "4i", 0.0553, 0, 0.2907], ["Te", "4i", 0.401, 0, 0.9004], ["I", "4i", 0.1444, 0, 0.6299]], "relaxed_in": "r²SCAN+rVV10", "starting_structure": "a calculated one from the Alexandria database"}, "ground_state": {"method": "r²SCAN+rVV10", "program": "dft", "energy_above_hull_meV_per_atom": 28, "band_gap_eV": 1.39, "band_gap_with_spin_orbit_eV": 1.34, "magnetic_order": "none"}, "run_times": {"this_property": ["HSE06 single point with band energies, 2 runs (6 atoms): 12 s (30 k-points, bands at 2 k-points) and 26 s (80 k-points, bands at 4 k-points) on 16 vCPUs (Intel Xeon).", "HSE06+SOC single point with band energies (6 atoms, 30 k-points, bands at 2 k-points): 2.3 min on 16 vCPUs (Intel Xeon).", "Together these used 46 vCPU-minutes."]}}